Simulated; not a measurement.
{"formula": "Li2IrO3", "space_group": "P-1", "property": "relaxed structure and ground state", "method": {"name": "r²SCAN+D4", "program": "dft", "in_general": "The crystal is relaxed with density functional theory in a plane-wave PAW code, using r²SCAN+D4, with spin. That is r²SCAN, a meta-GGA functional, with the D4 correction for dispersion forces. DFT starts from a learned potential's guess (PET-MAD or PET-OMat) where that lies near the starting structure, and from the starting structure too where the guess goes far. A few collinear magnetic orders are tried wherever a moment survives, and the relaxation keeps the starting symmetry unless such an order lowers it. All this is at 0 K, for perfectly ordered crystals, without zero-point energy, spin–orbit coupling or a Hubbard U. D4 adds an attraction between pairs of atoms, whose strength goes by their elements, their numbers of neighbours and their estimated charges, and a term for triples. For many elements the pairs' strength can change abruptly with the number of neighbours, which put steps of up to 40 meV per atom in the energies of their measured crystals as we scaled the cells. Such steps turned up with Be, Na, Mg, K, Ca, Cr, Mn, Fe, Co, Ni, Rb, Sr, Tc, Ru, Pd, In, Sn, Cs, Ba, Eu, Re, Os, Tl and Pb, though seldom with some of them. Smaller ones, of up to about 7 meV per atom, also turned up with some of the other elements, most often Mo and W."}, "structure": {"cell": {"a": 4.941, "b": 4.951, "c": 5.043, "alpha": 81.36, "beta": 71.71, "gamma": 64.41}, "sites": [["Li", "1a", 0, 0, 0], ["Li", "1f", 0.5, 0, 0.5], ["Li", "2i", 0.1503, 0.6846, 0.5028], ["Ir", "2i", 0.3464, 0.3461, 0.9979], ["O", "2i", 0.0737, 0.3458, 0.778], ["O", "2i", 0.2679, 0.0056, 0.2224], ["O", "2i", 0.4082, 0.6804, 0.7391]], "relaxed_in": "r²SCAN+D4", "starting_structure": "a calculated one from the Open Quantum Materials Database", "before_relaxation": {"space_group": "C2/m", "cell": {"a": 5.083, "b": 8.891, "c": 5.096, "beta": 109.39}, "sites": [["Li", "2a", 0, 0, 0], ["Li", "2d", 0, 0.5, 0.5], ["Li", "4g", 0, 0.3411, 0], ["Ir", "4h", 0, 0.1682, 0.5], ["O", "4i", 0.2366, 0, 0.7368], ["O", "8j", 0.2483, 0.1704, 0.2579]]}}, "values": {"volume_Å3_per_atom": 8.8, "density_g_per_cm3": 7.99, "formation_energy_eV_per_atom": -1.582, "band_gap_eV": 0.54, "least_direct_gap_eV": 0.56, "magnetic_order": "none"}, "notes_on_the_results": {"notes": ["Relaxed Li₂IrO₃: space group P-1, 12 atoms in the primitive cell, 8.80 Å³ per atom, 7.99 g/cm³", "The crystal began in space group C2/m with 12 atoms in the primitive cell, and lost some of that symmetry.", "Neighbours: Li1 has 6 O (2 at 2.00, 2 at 2.01 and 2 at 2.12 Å) [LiO₆ octahedron]. Li2 has 6 O (2 at 1.97, 2 at 2.06 and 2 at 2.25 Å) [LiO₆ octahedron, uneven bonds, angles 85 to 95°]. Li3 has 6 O at 1.99 to 2.26 Å [LiO₆ octahedron, uneven bonds, angles 85 to 97°]. Ir has 6 O at 2.00 to 2.07 Å and 1 Ir at 2.58 Å [IrO₆ octahedron, angles 81 to 101°]. O1 has 2 Ir at 2.00 and 2.05 Å and 4 Li at 2.01 to 2.25 Å. O2 and O3 have 4 Li at 1.97 to 2.26 Å and 2 Ir at 2.00 to 2.07 Å. The shortest Li–Li distance is 2.78 Å and Li–Ir 2.90 Å.", "Formation energy: −1.582 eV per atom, from bcc Li (space group Im-3m), fcc Ir (space group Fm-3m) and O₂ molecules.", "Magnetism: no moments. This structure was reached by a start whose moments died as it relaxed, and no other start with spin was tried on it.", "This is the lowest state found from 14 collinear starts. On the structure relaxed from parallel spins, rougher runs with fewer k-points give the states these energies in meV per Ir, by the share of Ir–Ir pairs that are opposed: parallel (0.5 μB on Ir), 0; none at 2.86 Å, none at 3.03 Å and all at 5.08 Å (0.5 μB on Ir), +0.2; none at 2.86 Å, all at 3.03 Å and all at 5.08 Å (0.5 μB on Ir), +6.3; none at 2.86 Å, all at 3.03 Å and none at 5.08 Å (0.5 μB on Ir), +6.3. With each relaxed and with the full k-points, this state lies 126 meV per Ir below parallel spins. Parallel spins relaxed to another structure, so that difference includes the change of structure. The list leaves out further states, from +30 up.", "Band gap (r²SCAN+D4): 0.54 eV, indirect, from a point near k = (−0.21, 0.22, 0.33) to the zone-boundary point k = (0, 0.5, 0.5). The least direct gap is 0.56 eV, at the zone-boundary point k = (0, 0.5, 0.5). Here k is in the reciprocal axes of the conventional cell."]}, "run_times": {"this_calculation": ["r²SCAN+D4 single point, 6 runs: from 10 s (12 atoms, 192 k-points, light settings) to 1.7 min (24 atoms, 196 k-points) on 4 vCPUs (Intel Xeon), summing to 3.2 min.", "r²SCAN+D4 single point, 17 runs (spin-polarised): from 5 s (24 atoms, 96 k-points, light settings) to 1.9 min (24 atoms, 500 k-points) on 16 vCPUs, summing to 5.2 min.", "r²SCAN+D4 relaxation, 6 runs: from 12 s (12 atoms, 360 k-points, spin-polarised, 7 steps) to 2.0 min (24 atoms, 192 k-points, spin-polarised, 12 steps) on 16 vCPUs, summing to 6.2 min.", "r²SCAN+D4 single point (12 atoms, 192 k-points, spin-polarised, light settings): 2.2 min on 4 vCPUs (Intel Xeon).", "r²SCAN+D4 single point with band energies, 3 runs (12 atoms, 252 k-points): from 17 s (bands at 15 k-points) to 25 s (bands at 636 k-points) on 4 vCPUs (Intel Xeon), summing to 60 s.", "Together these used 3.5 vCPU-hours."]}}